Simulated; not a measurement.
{"formula": "La2NiIr3Si4", "space_group": "P-4m2", "property": "plasma frequency and Fermi velocity", "method": {"name": "r²SCAN", "program": "The DFT code and BoltzTraP2 26.3.1", "known_error": "In our tests on 28 metals, its plasma frequencies missed the measured ones by 13% in the median and were mostly too high, most of all in the magnets Fe and FeSn, at 1.7 and 2.6 times the measured."}, "notes": ["BoltzTraP2 interpolated the bands from 429 irreducible k-points. The sums over the Fermi surface are at 300 K, without spin–orbit coupling. The plasma frequency is Drude's, unscreened. All electrons are taken to have one mean free path λ, which isn't calculated. Correlations that make electrons heavier are left out.", "These are the figures of the magnetic order that is given, and can change much with that order."], "caution": "The crystal's structure or ground state is in some doubt; see the notes after the results.", "values": {"plasma_frequency_eV": 3.82, "rms_fermi_velocity_1e5_m_per_s": 4.17, "resistivity_times_mean_free_path_1e-16_ohm_m2": 15.7, "lowest_plasma_frequency_eV": 1.99, "highest_plasma_frequency_eV": 4.46, "resistivity_times_mean_free_path_along_best_axis_1e-16_ohm_m2": 11.9, "resistivity_times_mean_free_path_along_worst_axis_1e-16_ohm_m2": 42.7}, "structure": {"cell": {"a": 4.192, "c": 9.909}, "sites": [["La", "2g", 0, 0.5, 0.2528], ["Ni", "1a", 0, 0, 0], ["Ir", "1b", 0.5, 0.5, 0], ["Ir", "2g", 0, 0.5, 0.6268], ["Si", "1c", 0.5, 0.5, 0.5], ["Si", "1d", 0, 0, 0.5], ["Si", "2g", 0, 0.5, 0.8748]], "relaxed_in": "r²SCAN", "starting_structure": "a calculated one from the Alexandria database"}, "ground_state": {"method": "r²SCAN", "program": "dft", "energy_above_hull_meV_per_atom": 53, "magnetic_order": "antiferromagnetic", "kind_of_order_is_decided_in_this_method": false}, "notes_on_the_results": {"notes": ["The plasma frequency is 4.46 eV in the ab plane and 1.99 along c, with a root mean square of 3.82. On their own k-mesh, these sums have 0.56 states per eV and atom at the Fermi level.", "The resistivity times λ is 11.9 × 10⁻¹⁶ Ω m² in the ab plane and 42.7 along c, with a harmonic mean of 15.7.", "The remaining notes are on the crystal's structure and ground state.", "The magnetic order is undecided, since the lowest states are too close to rank with confidence. DFT often gives a metal weak moments that the real one lacks, so this one's may not be real."]}, "run_times": {"this_property": ["r²SCAN single point with band energies, 8 runs (20 atoms, 288 k-points, spin-polarised): from 39 s (bands at 40 k-points) to 5.2 min (bands at 320 k-points) on 16 vCPUs (AMD EPYC), summing to 18 min.", "BoltzTraP2, band interpolation and Boltzmann transport, 4 runs (20 atoms, 30 bands): from 6 s (40 irreducible k-points) to 9 s (429 irreducible k-points) on 4 vCPUs (AMD EPYC), summing to 29 s.", "Together these used 4.9 vCPU-hours."]}}